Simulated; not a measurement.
{"formula": "Hg2CdTe2Se", "space_group": "Cmc2_1", "property": "band gap", "method": {"name": "HSE06, without phonons or spin–orbit coupling, but for the values that name the coupling", "program": "dft"}, "notes": ["The change that spin–orbit coupling makes to the gap is from HSE06 made self-consistent with it.", "The gap with the coupling is the one to compare with measurement.", "In our tests on 16 gaps under 4 eV, HSE06 with the coupling was 0.2 eV narrower than measured on average, and it can be 1 eV narrower in an ionic crystal."], "caution": "Some of these results are doubtful; see the notes after them.", "structure": {"cell": {"a": 13.534, "b": 7.8, "c": 7.412}, "sites": [["Hg", "8b", 0.162, 0.1741, 0], ["Cd", "4a", 0, 0.3512, 0.4734], ["Te", "8b", 0.1625, 0.1696, 0.6183], ["Se", "4a", 0, 0.3384, 0.1166]], "relaxed_in": "r²SCAN+rVV10", "starting_structure": "a calculated one from the Alexandria database"}, "values": {"band_gap_eV": 0.48, "gap_type": "direct", "valence_top_at": "Γ", "conduction_bottom_at": "Γ", "least_direct_gap_eV": 0.48, "band_gap_with_spin_orbit_eV": 0.24, "least_direct_gap_with_spin_orbit_eV": 0.24}, "ground_state": {"method": "r²SCAN+rVV10", "program": "dft", "energy_above_hull_meV_per_atom": 36, "band_gap_eV": 0.0, "band_gap_with_spin_orbit_eV": 0.0, "magnetic_order": "none"}, "notes_on_the_results": {"notes": ["In so narrow a gap the coupling may have inverted the bands, which this calculation doesn't check.", "The remaining notes are on the crystal's structure and ground state.", "The ground state's bands, in r²SCAN+rVV10, touch or overlap only slightly, and that functional can close a real gap."], "on_the_method": {"known_error": "In our tests on 27 semiconductors to which it gave under 1 eV, HSE06 missed the measured gap by 0.2 eV on average."}}, "run_times": {"this_property": ["HSE06 single point with band energies, 4 runs (12 atoms): from 34 s (36 k-points, bands at 1 k-point) to 77 s (3×3×3 k-mesh, bands at 5 k-points) on 16 vCPUs (AMD EPYC), summing to 3.5 min.", "HSE06+SOC single point with band energies, 4 runs (12 atoms, 3×3×3 k-mesh): from 8.3 min (bands at 1 k-point) to 11 min (bands at 5 k-points) on 16 vCPUs (AMD EPYC), summing to 40 min.", "Together these used 12 vCPU-hours."]}}